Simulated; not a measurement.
{"formula": "BaO", "space_group": "P6_3/mmc", "property": "point defect", "of": {"defect": "Ce on Ba's site"}, "method": {"name": "HSE06 supercell at one k-point, with the atoms held where r²SCAN left them after a search in PBEsol, and corrected for its size", "program": "VASP 6.6.1, with our DFT code for the band gap and the permittivities, and pydefect 0.10.1 for the correction", "known_error": "Levels of a 4f shell weren't checked against measurement, but in r²SCAN Eu's lay 1.1 and 2.9 eV nearer the valence band, in two crystals, than an empirical model of spectra puts them."}, "notes": ["Charges from +3 to 0 were calculated, in a supercell of 48 atoms whose images lie 10.1 Å apart. There, at one mean-value k-point, away from Γ, VASP relaxed ten defect structures with PBEsol, and then, with r²SCAN, the best at each charge that the defect held. A relaxation stops, often at its first step in the second functional, once it is predicted to gain under 4 meV more in the first or 8 meV in the second, and that gain is counted. One that runs out of steps may have up to 50 meV left. The size correction (after Kumagai and Oba) uses a static permittivity of 16 to 38 by axis.", "The remaining notes are on the crystal's structure and ground state.", "A real form can lie above another if it is made at high pressure or temperature. DFT can also misrank two forms, as r²SCAN puts rutile above anatase, and hcp Co above bcc.", "The gap in r²SCAN is typically 20 to 30% too narrow, by our tests."], "caution": "Some of these results are doubtful; see the notes after them.", "structure": {"cell": {"a": 3.787, "c": 6.616}, "sites": [["Ba", "2c", "1/3", "2/3", 0.25], ["O", "2a", 0, 0, 0]], "relaxed_in": "r²SCAN", "starting_structure": "a calculated one from the Materials Project"}, "values": {"stable_charges": null, "transition_levels": null}, "ground_state": {"method": "r²SCAN", "program": "our DFT code", "energy_above_hull_meV_per_atom": 15, "magnetic_order": "none"}, "notes_on_the_results": {"notes": ["VASP then ran HSE06 on five of the defect's structures and on the perfect cell, with the atoms held. Those are the states that were stable in r²SCAN or might become so, and the hybrid hasn't tested any other charge. The valence-band top is the perfect cell's highest level, moved by r²SCAN's step from its k-point to the true top, and the gap of 3.8 eV is HSE06's by our DFT code.", "Its levels in HSE06 aren't settled, since not every run finished soundly.", "Counting from the valence-band top, the study from r²SCAN's energies, in the same gap, has (+2/+1) at 2.51 eV; (+1/0) not settled.", "These further numbers aren't settled. By HSE06's own states, at +3, +2, +1 and 0, (+2/+1) lies 1.70 eV below the conduction-band bottom.", "Places off the site weren't searched at a charge of +2, and so small an ion may lie lower at one.", "The remaining notes are on the crystal's structure and ground state.", "The crystal lies 15 meV per atom above another structure of this formula, a measured one (COD 9008599) in space group Fm-3m."]}, "run_times": {"this_property": ["Our DFT code, r²SCAN single point (4 atoms, 144 k-points): 4 s on 4 vCPUs (Intel Xeon).", "Our DFT code, HSE06 single point with band energies (4 atoms, 144 k-points, bands at 1 k-point): 7 s on 16 vCPUs (AMD EPYC).", "Our DFT code, r²SCAN single point with band energies (4 atoms, 320 k-points, bands at 4 k-points): 7 s on 4 vCPUs (Intel Xeon Platinum 8259CL).", "Our DFT code, r²SCAN DFPT Γ-point phonons, permittivity and Born charges with their ground state (4 atoms, 196 k-points, 196-point k-mesh for the density and further k-points of its own for the field's response): 15 s on 4 vCPUs (Intel Xeon 6975P-C).", "pydefect, finite-size charge corrections, 11 runs: 2 to 3 s each on 4 vCPUs (AMD EPYC), summing to 24 s.", "Its runs, timed or not, include those on the perfect crystal, and the semilocal search for the defect's structures."]}}